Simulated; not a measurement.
{"material": "HfO2 with Lu on 12.5% of the cation sites and compensating vacancies on 3.12% of the O sites, stress-free", "wanted": "its permittivity, stiffness and piezoelectric constants", "series": ["HfO2 with 4 X on cation sites and 2 anion vacancies, in a cell of 32 formula units, stress-free: the element X changes", "Fluorite oxides with 4 Lu on cation sites and 2 anion vacancies, in a cell of 32 formula units, stress-free: the host changes", "HfO2 with 2n Lu on cation sites and n anion vacancies, in a cell of 32 formula units, stress-free: the number n changes"], "method": "Plane-wave PAW DFT in our DFT code, at 0 K, in a neutral periodic cell of 32 formula units, Hf28Lu4O62, with a smooth cutoff centred at 570 eV (510 in HSE06). Structures were searched with the learned potential PET-MAD, and relaxed on the forces of r²SCAN+rVV10. The cations are in one fixed quasi-random arrangement. Vacancies and guest anions are on the lowest sites that a search of each stress-free phase found. The search for the tetragonal phase leans against forms in which Hf and Zr lose their eighth bond, so such a form can lie lower. The cell's edges are relaxed and its angles held, but for the monoclinic one. Values in r²SCAN, PBEsol, LDA and HSE06 are each relaxed again in that functional, on its own lattice. Gaps are between the last filled and the first empty level on four k-points that include Γ, after a search for lower electronic states. Optical permittivities and Born charges are by perturbation theory, on k-points that our DFT code refines. The ions' harmonic response, the stiffness and the Berry phases are by finite differences on the k-point (¼, ¼, ¼), and in HSE06 on those four points.", "definitions": "Permittivities are relative and at fixed strain, stiffnesses are at fixed field, and piezoelectric constants are the proper ones. All are those of one domain, with no part from moving walls, hopping defects or a change of phase. Axes 1, 2 and 3 are x, y and z, which lie along or near each cell's a, b and c. In the polar phase a is the long axis, and c points along the polarisation as counted from the fluorite structure. The tetragonal phase has a cell like the fluorite's, and its fourfold axis is that of its largest shift, which is usually a. d33f is along c, with the plane across it clamped. A mean is a third of the trace. The effective polar frequency is that at which one vibration with all the Born charges' strength would give the ions' part of the permittivity. The shifts are means along axis 3, for a field or a strain along it, and linearity is tested only there. Coordinations are Hoppe's effective ones.", "known_errors": ["Mean errors of r²SCAN+rVV10 against measurements at room temperature, with marks that were set beforehand: monoclinic and polar fluorites' static permittivity, 17% on 4 values (mark 25%); bulk yttria-stabilised zirconia's static permittivity, 21% on 4 values (mark 20%) and 44% on 1 change with doping, which misses; doped tetragonal and cubic films' static permittivity, 41% on 6 values (mark 25%), which misses; yttria-stabilised zirconia's optical permittivity, 9% on 1 value (mark 10%).", "For HfO2 and its alloys alone, the sizes were off by these amounts: static permittivity −31 to +145% (8 values).", "For ZrO2 and its alloys alone, the sizes were off by these amounts: static permittivity −11 to +27% (6 values); optical permittivity +9% (1 value).", "Laboratories differ by up to about half on these permittivities. Stiffnesses, piezoelectric constants, strained films and uncompensated vacancies weren't checked against measurements.", "Against denser k-meshes, in one or two doped cells, the semilocal permittivities, stiffnesses and e33 moved by 0.2% at most, and the shears' e by under 2%, but the one k-point splits tetragonal HfO2's two equal principal values by up to 6%.", "In 16 polar cells VASP, along our DFT code's patterns of shifts, differed on average by 2.9% in the ions' part of ε33, 3.7% in e33 and 0.6% in C33.", "In 3 doped hafnias, the standard deviation between two or three quasi-random arrangements was 0 to 2% in the monoclinic phase's mean static permittivity, 1 to 5% in the polar one's, 18 to 39% in the tetragonal one's and 7 to 43% in e33.", "In 5 doped zirconias, the standard deviation between two or three quasi-random arrangements was 0 to 1% in the monoclinic phase's mean static permittivity, 1 to 10% in the polar one's, 2 to 7% in the tetragonal one's and 3 to 32% in e33."], "doubts": ["Some of these results are doubtful; see the notes after them."], "phases": {"polar orthorhombic (Pca2₁)": {"mean_static_permittivity": {"r²SCAN+rVV10": 21.9, "r²SCAN": 22.1, "PBEsol": 23.6, "LDA": 22.7, "HSE06": 21.7}, "static_permittivity_11_22_33": {"r²SCAN+rVV10": [18.9, 21.9, 25.1], "r²SCAN": [19.1, 22.6, 24.6], "PBEsol": [20.1, 23.7, 27.0], "LDA": [19.6, 22.8, 25.9], "HSE06": [18.6, 21.8, 24.7]}, "mean_optical_permittivity": {"r²SCAN+rVV10": 4.6, "r²SCAN": 4.57, "PBEsol": 4.99, "LDA": 5.02, "HSE06": 4.29}, "e33_C_per_m2": {"r²SCAN+rVV10": -0.64, "r²SCAN": -0.6, "PBEsol": -0.54, "LDA": -0.71, "HSE06": -0.52}, "e31_C_per_m2": {"r²SCAN+rVV10": -0.01, "r²SCAN": -0.52, "PBEsol": 0.14, "LDA": 0.41, "HSE06": -0.36}, "e32_C_per_m2": {"r²SCAN+rVV10": -1.04, "r²SCAN": -1.01, "PBEsol": -0.97, "LDA": -0.95, "HSE06": -0.92}, "e15_C_per_m2": {"r²SCAN+rVV10": 0.24, "r²SCAN": 0.1, "PBEsol": 0.27, "LDA": 0.34, "HSE06": 0.12}, "e24_C_per_m2": {"r²SCAN+rVV10": 0.67, "r²SCAN": 0.64, "PBEsol": 0.7, "LDA": 0.8, "HSE06": 0.59}, "d33_pm_per_V": {"r²SCAN+rVV10": -1.0, "r²SCAN": -0.6, "PBEsol": -0.9, "LDA": -1.6, "HSE06": -0.5}, "d31_pm_per_V": {"r²SCAN+rVV10": 2.4, "r²SCAN": 0.0, "PBEsol": 3.1, "LDA": 3.6, "HSE06": 0.5}, "d32_pm_per_V": {"r²SCAN+rVV10": -3.3, "r²SCAN": -2.4, "PBEsol": -3.6, "LDA": -3.3, "HSE06": -2.4}, "d15_pm_per_V": {"r²SCAN+rVV10": 4.2, "r²SCAN": 1.6, "PBEsol": 5.2, "LDA": 5.4, "HSE06": 2.2}, "d24_pm_per_V": {"r²SCAN+rVV10": 8.4, "r²SCAN": 8.1, "PBEsol": 9.5, "LDA": 10.8, "HSE06": 7.4}, "d33f_pm_per_V": {"r²SCAN+rVV10": -1.42, "r²SCAN": -1.41, "PBEsol": -1.17, "LDA": -1.63, "HSE06": -1.14}, "C11_C22_C33_GPa": {"r²SCAN+rVV10": [358, 394, 398], "r²SCAN": [349, 389, 396], "PBEsol": [337, 375, 380], "LDA": [368, 400, 404], "HSE06": [336, 394, 398]}, "C23_C13_C12_GPa": {"r²SCAN+rVV10": [135, 118, 152], "r²SCAN": [131, 111, 142], "PBEsol": [130, 113, 145], "LDA": [142, 132, 161], "HSE06": [130, 103, 137]}, "C44_C55_C66_GPa": {"r²SCAN+rVV10": [80, 62, 108], "r²SCAN": [79, 63, 105], "PBEsol": [74, 56, 101], "LDA": [76, 67, 106], "HSE06": [80, 60, 104]}, "Hill_bulk_and_shear_moduli_GPa": {"r²SCAN+rVV10": [217, 96], "r²SCAN": [210, 96], "PBEsol": [206, 89], "LDA": [226, 95], "HSE06": [206, 95]}, "gap_eV": {"r²SCAN+rVV10": 4.25, "r²SCAN": 4.3, "PBEsol": 3.8, "LDA": 3.8, "HSE06": 5.44}, "lattice_constants_A": {"r²SCAN+rVV10": [5.231, 5.045, 5.094], "r²SCAN": [5.249, 5.057, 5.109], "PBEsol": [5.228, 5.045, 5.092], "LDA": [5.176, 5.005, 5.048], "HSE06": [5.247, 5.064, 5.112]}, "what_explains_them_in_r²SCAN+rVV10": {"volume_per_cation_site_A3": 33.61, "density_g_per_cm3": 10.328, "by_element": {"Lu": {"coordination": 6.7, "bond_A": 2.248, "bader_charge_e": 2.22, "mean_born_charge_e": 3.85, "shift_against_O_pm_per_MV_per_cm": 0.93, "shift_against_O_pm_per_percent_of_strain": -0.93}, "Hf": {"coordination": 6.5, "bond_A": 2.123, "bader_charge_e": 2.72, "mean_born_charge_e": 5.13, "shift_against_O_pm_per_MV_per_cm": 0.91, "shift_against_O_pm_per_percent_of_strain": -0.56}, "O": {"coordination": 3.4, "bond_A": 2.134, "bader_charge_e": -1.37, "mean_born_charge_e": -2.57}}, "largest_shear_stress_that_the_held_shape_leaves_GPa": 0.9, "anions'_mean_polar_shift_A": 0.242, "vacancies'_and_guest_anions'_sites": [{"what": "anion vacancy", "bonded_sites": ["Hf", "Hf", "Lu"], "nearest_dopant_A": 2.0, "nearest_vacancy_A": 5.8}, {"what": "anion vacancy", "bonded_sites": ["Hf", "Hf", "Hf"], "nearest_dopant_A": 3.4, "nearest_vacancy_A": 5.8}], "effective_polar_frequency_per_cm": 290, "ions'_part_of_the_permittivity_33": {"linear": 20.6, "between fields of ±1 MV/cm": 20.5}, "with_the_ions_clamped": {"e33_C_per_m2": 0.5, "C33_GPa": 439}, "ions'_part_of_e33_C_per_m2": {"linear": -1.14, "between strains of ±0.5%": -1.15}}}, "tetragonal (P4₂/nmc)": {"mean_static_permittivity": {"r²SCAN+rVV10": 36.0, "r²SCAN": 24.7, "PBEsol": 39.3, "LDA": 36.9, "HSE06": 24.7}, "static_permittivity's_principal_values": {"r²SCAN+rVV10": [21.7, 35.1, 51.0], "r²SCAN": [23.0, 24.8, 26.2], "PBEsol": [23.4, 37.1, 57.3], "LDA": [22.8, 38.4, 49.6], "HSE06": [23.9, 24.9, 25.3]}, "mean_optical_permittivity": {"r²SCAN+rVV10": 4.67, "r²SCAN": 4.61, "PBEsol": 5.06, "LDA": 5.1, "HSE06": 4.33}, "Hill_bulk_and_shear_moduli_GPa": {"r²SCAN+rVV10": [197, 70]}, "gap_eV": {"r²SCAN+rVV10": 4.76, "r²SCAN": 4.68, "PBEsol": 4.21, "LDA": 4.11, "HSE06": 5.95}, "lattice_constants_A": {"r²SCAN+rVV10": [5.125, 5.077, 5.081], "r²SCAN": [5.125, 5.117, 5.13], "PBEsol": [5.121, 5.076, 5.08], "LDA": [5.066, 5.031, 5.033], "HSE06": [5.116, 5.116, 5.126]}, "share_of_Hf_and_Zr_with_eight_bonds_of_those_that_vacancies_allow": {"r²SCAN+rVV10": 0.71, "r²SCAN": 0.14, "PBEsol": 0.71, "LDA": 0.81, "HSE06": 0.29}, "what_explains_them_in_r²SCAN+rVV10": {"volume_per_cation_site_A3": 33.05, "density_g_per_cm3": 10.502, "by_element": {"Lu": {"coordination": 7.4, "bond_A": 2.278, "bader_charge_e": 2.23, "mean_born_charge_e": 3.9, "shift_against_O_pm_per_MV_per_cm": 1.18}, "Hf": {"coordination": 6.8, "bond_A": 2.141, "bader_charge_e": 2.73, "mean_born_charge_e": 5.22, "shift_against_O_pm_per_MV_per_cm": 1.48}, "O": {"coordination": 3.5, "bond_A": 2.156, "bader_charge_e": -1.38, "mean_born_charge_e": -2.61}}, "largest_shear_stress_that_the_held_shape_leaves_GPa": 0.3, "anions'_mean_tetragonal_shift_along_a_b_c_A": [0.18, 0.02, 0.05], "vacancies'_and_guest_anions'_sites": [{"what": "anion vacancy", "bonded_sites": ["Hf", "Hf", "Hf", "Hf"], "nearest_dopant_A": 4.0, "nearest_vacancy_A": 5.2}, {"what": "anion vacancy", "bonded_sites": ["Hf", "Hf", "Hf", "Lu"], "nearest_dopant_A": 2.1, "nearest_vacancy_A": 5.2}], "effective_polar_frequency_per_cm": 218, "ions'_part_of_the_permittivity_33": {"linear": 35.3, "between fields of ±1 MV/cm": 35.8}}}, "monoclinic (P2₁/c)": {"mean_static_permittivity": {"r²SCAN+rVV10": 16.4, "r²SCAN": 16.8, "PBEsol": 17.4, "LDA": 16.6, "HSE06": 16.3}, "static_permittivity's_principal_values": {"r²SCAN+rVV10": [14.0, 16.9, 18.3], "r²SCAN": [14.4, 17.3, 18.8], "PBEsol": [14.8, 17.8, 19.4], "LDA": [14.1, 17.0, 18.5], "HSE06": [14.1, 16.7, 18.1]}, "mean_optical_permittivity": {"r²SCAN+rVV10": 4.44, "r²SCAN": 4.41, "PBEsol": 4.8, "LDA": 4.84, "HSE06": 4.14}, "Hill_bulk_and_shear_moduli_GPa": {"r²SCAN+rVV10": [200, 94]}, "gap_eV": {"r²SCAN+rVV10": 4.05, "r²SCAN": 4.14, "PBEsol": 3.67, "LDA": 3.59, "HSE06": 5.29}, "lattice_constants_A": {"r²SCAN+rVV10": [5.302, 5.145, 5.181], "r²SCAN": [5.325, 5.164, 5.185], "PBEsol": [5.303, 5.147, 5.179], "LDA": [5.251, 5.1, 5.14], "HSE06": [5.33, 5.176, 5.183]}, "what_explains_them_in_r²SCAN+rVV10": {"angles_deg": [90.0, 90.0, 99.3], "volume_per_cation_site_A3": 34.86, "density_g_per_cm3": 9.959, "by_element": {"Lu": {"coordination": 6.5, "bond_A": 2.219, "bader_charge_e": 2.21, "mean_born_charge_e": 3.79, "shift_against_O_pm_per_MV_per_cm": 0.47}, "Hf": {"coordination": 6.5, "bond_A": 2.119, "bader_charge_e": 2.71, "mean_born_charge_e": 5.06, "shift_against_O_pm_per_MV_per_cm": 0.49}, "O": {"coordination": 3.4, "bond_A": 2.129, "bader_charge_e": -1.37, "mean_born_charge_e": -2.53}}, "largest_shear_stress_that_the_held_shape_leaves_GPa": 0.9, "vacancies'_and_guest_anions'_sites": [{"what": "anion vacancy", "bonded_sites": ["Hf", "Hf", "Lu"], "nearest_dopant_A": 2.0, "nearest_vacancy_A": 5.6}, {"what": "anion vacancy", "bonded_sites": ["Hf", "Hf", "Hf"], "nearest_dopant_A": 3.6, "nearest_vacancy_A": 5.6}], "effective_polar_frequency_per_cm": 343, "ions'_part_of_the_permittivity_33": {"linear": 12.4, "between fields of ±1 MV/cm": 12.4}}}}, "changes": {"from": "HfO2, stress-free", "the polar phase's mean static permittivity": {"r²SCAN+rVV10": 1.0, "r²SCAN": 0.5, "PBEsol": 1.3, "LDA": 1.6, "HSE06": 0.9, "methods_agree_on_the_sign": "yes"}, "the polar phase's e33, in C/m²": {"r²SCAN+rVV10": 0.76, "r²SCAN": 0.67, "PBEsol": 0.8, "LDA": 0.76, "HSE06": 0.78, "methods_agree_on_the_sign": "yes"}, "the polar phase's d33 with its plane clamped, in pm/V": {"r²SCAN+rVV10": 2.0, "r²SCAN": 1.69, "PBEsol": 2.25, "LDA": 2.01, "HSE06": 1.97, "methods_agree_on_the_sign": "yes"}, "the tetragonal phase's mean static permittivity": {"r²SCAN+rVV10": -43.6, "r²SCAN": -97.4, "PBEsol": -46.1, "LDA": -19.3, "HSE06": -56.6, "methods_agree_on_the_sign": "yes"}, "the monoclinic phase's mean static permittivity": {"r²SCAN+rVV10": -0.9, "r²SCAN": -0.8, "PBEsol": -0.8, "LDA": -0.9, "HSE06": -0.7, "methods_agree_on_the_sign": "yes"}}, "r²SCAN+rVV10_structure_of_the_polar_phase": {"cell_A": [[10.462, 0.0, 0.0], [0.0, 10.091, 0.0], [0.0, 0.0, 10.188]], "fractional_positions": {"Lu": "0.9845 0.9953 0.0007; 0.7639 0.4798 0.7288; 0.4955 0.4858 0.5015; 0.5151 0.2578 0.2502", "Hf": "0.9829 0.9902 0.5059; 0.0145 0.7576 0.7554; 0.0183 0.7584 0.2490; 0.9790 0.4934 0.9961; 0.9919 0.4948 0.4947; 0.0170 0.2581 0.7518; 0.0202 0.2609 0.2488; 0.7647 0.9892 0.7513; 0.7643 0.9926 0.2588; 0.7409 0.7700 0.0177; 0.7345 0.7559 0.5006; 0.7679 0.4919 0.2492; 0.7350 0.2599 0.0001; 0.7583 0.2547 0.4840; 0.4822 0.9934 0.9990; 0.4767 0.9792 0.4809; 0.4965 0.7640 0.7433; 0.5121 0.7518 0.2430; 0.4831 0.4929 0.0078; 0.5097 0.2637 0.7684; 0.2614 0.9958 0.7502; 0.2616 0.9927 0.2465; 0.2323 0.7582 0.9993; 0.2293 0.7554 0.5027; 0.2692 0.4924 0.7513; 0.2683 0.4898 0.2540; 0.2311 0.2639 0.0060; 0.2382 0.2605 0.5033", "O": "0.8593 0.8521 0.8779; 0.8792 0.8492 0.6284; 0.8653 0.8586 0.3812; 0.8772 0.8555 0.1366; 0.9162 0.5974 0.8215; 0.8229 0.5845 0.5467; 0.9373 0.5907 0.3129; 0.8141 0.5940 0.0676; 0.8694 0.3477 0.8722; 0.8953 0.3540 0.6161; 0.8780 0.3593 0.3675; 0.8842 0.3603 0.1221; 0.9293 0.0899 0.8126; 0.8141 0.0870 0.5789; 0.9213 0.1035 0.3384; 0.8128 0.1023 0.0930; 0.6154 0.8609 0.8723; 0.6223 0.9050 0.6197; 0.6115 0.8756 0.3731; 0.6320 0.9035 0.1263; 0.6038 0.6404 0.6262; 0.6811 0.6552 0.3248; 0.5731 0.6617 0.0687; 0.6138 0.4013 0.8729; 0.6329 0.3287 0.6194; 0.6383 0.3895 0.3737; 0.6357 0.3979 0.1206; 0.6759 0.1491 0.8265; 0.6597 0.1292 0.3640; 0.5653 0.1618 0.0593; 0.3592 0.8607 0.8720; 0.3767 0.8584 0.6190; 0.3624 0.8503 0.3740; 0.3844 0.8567 0.1220; 0.4363 0.5978 0.8335; 0.3282 0.6033 0.5854; 0.4339 0.5896 0.3182; 0.3191 0.5964 0.0775; 0.3670 0.3601 0.8815; 0.3850 0.3534 0.6362; 0.3661 0.3558 0.3812; 0.3761 0.3597 0.1260; 0.4341 0.0865 0.8191; 0.3407 0.1006 0.5737; 0.4252 0.0793 0.3175; 0.3171 0.0908 0.0685; 0.1176 0.8920 0.8707; 0.1321 0.8959 0.6241; 0.1125 0.8963 0.3755; 0.1365 0.8878 0.1267; 0.1789 0.6553 0.8236; 0.0681 0.6595 0.5767; 0.1812 0.6568 0.3284; 0.0637 0.6620 0.0677; 0.1164 0.3961 0.8757; 0.1396 0.3971 0.6250; 0.1218 0.3926 0.3752; 0.1310 0.4026 0.1268; 0.1838 0.1615 0.8254; 0.0755 0.1548 0.5758; 0.1810 0.1577 0.3251; 0.0728 0.1662 0.0795"}}, "notes_on_the_results": {"doubts": ["In r²SCAN+rVV10, r²SCAN, PBEsol and HSE06 the tetragonal cell has distorted with the cell's own period, and only 14 to 71% of the Hf and Zr that could have eight bonds keep them. That can halve its permittivity."]}, "run_times": ["one phase's search with PET-MAD, and its r²SCAN+rVV10 relaxations in our DFT code, 6 runs (94 atoms): 944 to 4,013 s each on 8 vCPUs (AMD EPYC).", "r²SCAN+rVV10 relaxations and responses to fields and strains, for 3 phases, in our DFT code (94 atoms): 5,006 s on 16 vCPUs (Intel Xeon).", "the phases relaxed again in r²SCAN, in our DFT code, with steps from PET-MAD (94 atoms): 406 s on 8 vCPUs (AMD EPYC).", "r²SCAN relaxations and responses to fields and strains, for 3 phases, in our DFT code (94 atoms): 2,594 s on 16 vCPUs (AMD EPYC).", "the phases relaxed again in PBEsol, in our DFT code, with steps from PET-MAD (94 atoms): 144 s on 8 vCPUs (AMD EPYC).", "PBEsol relaxations and responses to fields and strains, for 3 phases, in our DFT code (94 atoms): 1,714 s on 16 vCPUs (AMD EPYC).", "the phases relaxed again in LDA, in our DFT code, with steps from PET-MAD (94 atoms): 191 s on 8 vCPUs (AMD EPYC).", "LDA relaxations and responses to fields and strains, for 3 phases, in our DFT code (94 atoms): 1,592 s on 16 vCPUs (AMD EPYC).", "HSE06 relaxations and responses to fields and strains, for 3 phases, in our DFT code (94 atoms): 512 s on one H200."]}